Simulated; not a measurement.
{"material": "amorphous Bi₆₁Al₃₂Ge₇ oxide", "nominal_atomic_percent": {"Al": 12.62, "Bi": 24.06, "Ge": 2.76, "O": 60.55}, "how_its_cells_were_made": "The learned potential PET-MAD-S 1.6 cooled 6 melts of about 100 atoms (starting temperature 3500 to 4100 K) at 78 to 90 K/ps, with its pressure corrected to DFT's, to 45% of their starting temperature, and then to 300 K in a few ps. VASP, in r²SCAN+rVV10 without spin, then relaxed each glass's atoms and volume at 0 K. Springs kept the hot anions from pairing. So fast a quench leaves more disorder than a real glass has, and the composition may really crystallise or unmix.", "cell": "Number 4 of 6. One cell's values scatter about the glass's.", "atoms_in_the_cell": {"Al": 12, "Bi": 24, "Ge": 3, "O": 60}, "structure": {"method": "A learned potential's quench, last relaxed in r²SCAN+rVV10 by our DFT code.", "cubic_cell_side_angstrom": 11.59, "positions_angstrom": {"Al": [[0.5, 6.26, 2.24], [1.87, 3.77, 5.92], [5.65, 11.5, 0.05], [5.46, 2.28, 9.21], [0.32, 4.83, 11.16], [9.58, 9.81, 3.78], [3.31, 3.24, 11.53], [0.74, 9.43, 2.48], [9.7, 1.62, 7.0], [10.22, 11.15, 0.93], [11.47, 11.29, 8.45], [9.58, 3.62, 1.12]], "Bi": [[0.28, 8.37, 10.91], [4.16, 8.5, 11.09], [10.03, 8.7, 7.72], [7.3, 10.99, 6.68], [6.93, 8.42, 1.85], [3.02, 5.91, 8.67], [4.12, 10.28, 2.94], [4.78, 2.07, 5.51], [6.56, 7.45, 8.44], [10.62, 4.14, 4.55], [0.88, 0.46, 5.27], [10.91, 5.46, 8.02], [8.0, 7.19, 5.07], [6.51, 2.8, 0.7], [8.71, 6.43, 10.93], [7.79, 3.83, 7.34], [2.07, 11.55, 0.2], [3.77, 5.97, 1.96], [0.67, 7.21, 5.45], [4.11, 8.49, 6.27], [10.05, 1.72, 10.33], [1.25, 2.93, 2.19], [2.49, 1.96, 8.44], [7.47, 0.4, 3.3]], "Ge": [[7.35, 4.95, 2.84], [4.75, 5.18, 6.08], [8.16, 9.75, 10.66]], "O": [[9.25, 10.89, 2.39], [8.66, 10.64, 5.05], [8.41, 4.93, 1.4], [10.81, 1.6, 5.66], [5.99, 3.89, 5.78], [10.73, 3.51, 2.43], [1.27, 7.81, 2.3], [6.68, 10.05, 11.56], [5.81, 0.97, 10.3], [5.97, 0.26, 5.18], [0.58, 5.11, 6.07], [6.46, 9.02, 6.59], [0.57, 5.68, 9.67], [1.78, 5.01, 2.31], [6.32, 6.35, 2.71], [9.85, 3.07, 8.02], [2.07, 3.92, 7.78], [2.73, 6.78, 6.71], [9.42, 7.03, 8.93], [11.39, 9.79, 0.97], [9.04, 8.44, 11.51], [1.97, 10.7, 2.22], [8.58, 2.23, 0.81], [3.11, 1.73, 0.82], [11.22, 6.02, 3.74], [9.84, 0.16, 7.95], [8.35, 5.21, 4.25], [2.26, 1.92, 6.22], [3.43, 4.34, 5.29], [0.9, 11.01, 7.06], [8.03, 1.94, 6.45], [8.74, 8.27, 3.43], [4.74, 1.79, 7.62], [9.2, 11.09, 11.06], [11.14, 1.01, 0.58], [11.32, 9.7, 3.91], [4.71, 8.51, 1.85], [0.22, 7.5, 7.62], [0.4, 1.09, 9.39], [1.03, 3.24, 4.39], [7.77, 9.35, 9.01], [3.25, 9.03, 4.39], [6.74, 7.01, 10.57], [11.33, 6.04, 0.69], [6.92, 3.2, 9.08], [4.54, 7.87, 8.77], [1.62, 3.74, 11.49], [6.63, 3.36, 2.8], [10.44, 3.8, 11.16], [4.85, 5.18, 7.83], [4.1, 10.77, 0.36], [6.14, 0.85, 1.49], [5.24, 6.76, 5.52], [11.2, 9.75, 9.33], [4.35, 4.18, 1.0], [9.91, 7.11, 5.97], [6.52, 10.11, 3.09], [3.99, 3.05, 9.91], [2.17, 9.24, 10.77], [3.26, 6.65, 0.04]]}}, "density": {"method": "The volume that VASP's r²SCAN+rVV10 gave after the learned potential's quench.", "known_error": "It was 4% from the measured density (root mean square) in 45 oxide glasses and dense films.", "g_per_cm3": 6.95}, "thermal_conductivity": {"method": "Calculated by the harmonic theory of Allen and Feldman, in r²SCAN+rVV10 without spin, by our plane-wave PAW DFT code. That relaxed the cell's atoms again at its volume, to 0.003 eV/Å, and found its force constants by perturbation theory, at 500 eV and Γ. They were interpolated to 4×4×4 wavevectors, with the long-ranged forces of the Born charges. A mode's diffusivity sums its couplings to the others by the heat flux, and we gave that sum's delta function a Gaussian's standard deviation of 0.99 meV, which is four spacings of the lower half of the modes. The modes have Bose–Einstein statistics, and the structure is frozen at every temperature. Anharmonicity, the long free paths of sound waves, any electrons' heat and a film's interfaces are left out.", "known_error": "It usually reads low, and it failed its check on films. For about 55 bulk oxide glasses at room temperature, it gave a median 0.8 of the measured value, and 0.65 to 1.1 for eight in ten. About a quarter of those were measured as diffusivities, which we multiplied by our own heat capacities. For 19 oxide and nitride films the median was 0.8 too, but that range was 0.5 to 1.6, and it predicted the changes between one laboratory's films no better than assuming none. In–Zn and In–Ga–Zn oxides read 0.45 to 0.75, and no oxide of Hf or Zr could be checked. Other temperatures are nearly unchecked, and the cold values can be much lower still, as Si₃N₄'s was at 100 K.", "cautions": ["Some of these results are doubtful; see the notes after them."], "at_300_k_w_per_m_k": 0.511, "along_x_y_and_z_at_300_k_w_per_m_k": [0.531, 0.494, 0.509], "by_temperature_w_per_m_k": {"100 K": 0.282, "150 K": 0.372, "200 K": 0.436, "250 K": 0.48, "300 K": 0.511, "400 K": 0.55, "500 K": 0.571, "600 K": 0.584}, "notes_on_the_results": {"cautions": ["In this cell, some interpolated modes away from Γ are imaginary, and are left out."]}}, "dielectric_response": {"method": "Perturbation theory in r²SCAN+rVV10 by our DFT code, on a shifted 2×2×2 mesh, with the ions' part from the harmonic modes at Γ. One soft mode can dominate that part in a cell.", "known_error": "These weren't themselves checked against measurements. In 356 oxide cells both constants were a median 2% above those of a method in VASP, whose static constant erred by about 25% against measured oxides. That one was 1.6 to 1.8 times too high for five of nine films with much La or Zr, and only 0.4 to 0.6 of the four highest measured constants, those of Nb₂O₅, SrTa₂O₆, LaLuO₃ and a bismuth borate.", "electronic_dielectric_constant": 4.35, "static_dielectric_constant": 20.7, "mean_born_charges_e": {"Al": 2.78, "Bi": 3.88, "Ge": 3.39, "O": -2.28}}, "run_times": ["r²SCAN+rVV10 relaxation, perturbation theory with a field and Allen–Feldman sums in our DFT code (99 atoms): 626 s on 16 vCPUs (AMD EPYC)."]}